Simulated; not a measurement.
{"formula": "BaSrHgSb2", "space_group": "Cmc2_1", "property": "refractive index and optical absorption", "method": {"name": "r²SCAN with spin–orbit coupling, by independent particles, with the shift that would give HSE06's gap without the coupling, and without excitons, local fields or phonons", "program": "dft", "known_error": "In our tests it missed 15 measured gaps of compounds of Tl, Pb or Bi by 0.4 eV on average, mostly too low, and eight refractive indices were 4% too high."}, "notes": ["Each transition is smeared by 0.1 eV, which limits how well an onset is placed.", "The remaining notes are on the crystal's structure and ground state.", "The ground state's two gaps alone don't show whether spin–orbit coupling has inverted the bands.", "With spin–orbit coupling a gap in r²SCAN+rVV10 is usually too narrow, unless the bands are inverted, so it needn't be nearer the real one than the gap without."], "caution": "Some of these results are doubtful; see the notes after them.", "structure": {"cell": {"a": 4.825, "b": 18.552, "c": 7.754}, "sites": [["Ba", "4a", 0, 0.2022, 0], ["Sr", "4a", 0, 0.0205, 0.3135], ["Hg", "4a", 0, 0.4066, 0.1539], ["Sb", "4a", 0, 0.1668, 0.5479], ["Sb", "4a", 0, 0.436, 0.5331]], "relaxed_in": "r²SCAN+rVV10", "starting_structure": "a calculated one, made by putting other elements into a structure from the Materials Project or the Crystallography Open Database and relaxing it with the learned potential PET-OMat"}, "values": {"refractive_index_at_long_wavelengths": 3.58, "electronic_permittivity": 12.8, "refractive_index_at_589_nm": 4.37, "refractive_index_at_589_nm_by_polarisation": {"along a": 4.47, "along b": 4.28, "along c": 4.37}, "birefringence_at_long_wavelengths": 0.22, "birefringence_at_589_nm": 0.193, "abbe_number": null, "onset_of_direct_absorption_at_1_per_μm_eV": 0.61, "onset_above_band_gap_eV": 0.16, "onset_of_direct_absorption_at_10_per_μm_eV": 1.74, "direct_absorption_at_589_nm_per_μm": 22, "efficiency_of_an_ideal_solar_cell_0.5_μm_thick_by_direct_absorption_percent": 11.7}, "ground_state": {"method": "r²SCAN+rVV10", "program": "dft", "energy_above_hull_meV_per_atom": 0, "magnetic_order": "none"}, "notes_on_the_results": {"notes": ["Every transition is moved up by 0.21 eV, which without the coupling would make the least direct gap 0.60 eV, as in HSE06. The coupling narrows r²SCAN's least direct gap by 0.13 eV, to 0.25 eV, which the shift makes 0.46 eV. It narrows r²SCAN's band gap by 0.14 eV, and the same change turns the 0.60 eV in HSE06 into 0.46 eV.", "Some polarisation reaches 1 per μm at 0.54 eV, and at 0.99 eV all of them do, a spread of 0.45 eV. By axis, it is first reached at 0.99 eV along a, 0.59 eV along b and 0.54 eV along c.", "Up to 7 eV, the mean ε₂, smoothed by 0.1 eV, has a peak of 18 at 2.7 eV.", "Light of 589 nm lies above the direct gap, so the index there is the real part of a complex one, which we haven't tested and which can change fast with the wavelength. The mean index doesn't rise from 656 nm to 486, where it is 4.16 and 4.14, so it has no Abbe number.", "Sunlight (AM1.5G) offers 66.8 mA/cm² above the band gap of 0.46 eV, of which a film 500 nm thick on a mirror, with no reflection at its front, absorbs 62.2. With only the radiative loss of a perfect absorber with that gap, a film's efficiency would be 11.7%.", "Without the coupling, by the same functional and shift, absorption would reach 1 per μm at 0.77 eV, which is 0.17 eV above its band gap of 0.60 eV; the spread between polarisations would be 0.50 eV; at 589 nm the absorption would be 21 per μm and the index 4.39; a film's efficiency would be 17.2%.", "The coupling could be strong enough here to have inverted the bands, which this crystal's symmetry wouldn't show. If it has, this isn't an ordinary insulator's spectrum.", "The onsets share the error of HSE06's gap. In our tests on 27 semiconductors to which it gave under 1 eV, HSE06 missed the measured gap by 0.2 eV on average.", "The remaining notes are on the crystal's structure and ground state.", "In r²SCAN+rVV10, a gap as narrow as this crystal's is often half the real one, or less."]}, "run_times": {"this_property": ["r²SCAN single point, 2 runs (10 atoms): 14 s (36 k-points) and 37 s (144 k-points) on 4 vCPUs (Intel Xeon).", "r²SCAN single point with band energies (10 atoms, 80 k-points, bands at 102 k-points): 25 s on 16 vCPUs (Intel Xeon).", "r²SCAN single point with band energies, 2 runs (10 atoms, 80 k-points): 23 s (bands at 7 k-points) and 34 s (bands at 16 k-points) on 4 vCPUs (Intel Xeon).", "HSE06 single point with band energies (10 atoms, 48 k-points, bands at 1 k-point): 41 s on 16 vCPUs (Intel Xeon).", "r²SCAN+SOC single point with band energies (10 atoms, 48 k-points, with a search for the band edges over many further k-points): 37 s on 16 vCPUs (Intel Xeon).", "r²SCAN+SOC ground state and band symmetries (10 atoms, 144 k-points): 3.2 min on 16 vCPUs (Intel Xeon).", "r²SCAN+SOC single point with independent-particle optics (10 atoms, 300 k-points, 2,400-point k-mesh for the optics, 300 bands): 28 min on 16 vCPUs (Intel Xeon).", "r²SCAN single point with independent-particle optics (10 atoms, 300 k-points, 2,400-point k-mesh for the optics, 150 bands): 4.3 min on 16 vCPUs (Intel Xeon).", "r²SCAN single point with independent-particle optics (10 atoms, 135 k-points, 150 bands, k·p interpolation between the k-points): 3.0 min on 4 vCPUs (Intel Xeon).", "Together these used 10 vCPU-hours."]}}